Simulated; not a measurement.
{"formula": "KSrCoH6", "space_group": "F-43m", "property": "point defect", "of": {"defect": "Ho on Sr's site"}, "method": {"name": "HSE06 supercell at one k-point, with the atoms held where r²SCAN left them after a search in PBEsol, and corrected for its size, with the 4f electrons of Ho held in the core, as many as Ho³⁺ has", "program": "VASP 6.6.1, with our DFT code for the band gap and the permittivities, and pydefect 0.10.1 for the correction", "known_error": "This sort of defect wasn't checked systematically, but donors' levels deeper than 0.1 eV were 0.3 eV from measured ones on average, and anion vacancies' 0.5 eV; any level at which the 4f shell of Ho gains or loses an electron is missing, and so is any charge that needs one."}, "notes": ["Only the nearest neighbours are listed, so longer bonds may be left out.", "HSE06 may make the gap of a non-magnetic compound of Co far too wide, as it does pyrite's by over 1 eV, so levels may lie nearer one edge or both than is given.", "The remaining notes are on the crystal's structure and ground state.", "The gap in r²SCAN is typically 20 to 30% too narrow, by our tests."], "caution": "Some of these results are doubtful; see the notes after them.", "structure": {"cell": {"a": 7.536}, "sites": [["K", "4a", 0, 0, 0], ["Sr", "4b", 0.5, 0.5, 0.5], ["Co", "4c", 0.25, 0.25, 0.25], ["H", "24g", 0.0448, 0.25, 0.25]], "relaxed_in": "r²SCAN", "starting_structure": "a calculated one, made by putting other elements into a structure from the Materials Project or the Crystallography Open Database and relaxing it with the learned potential PET-OMat"}, "values": {"host_band_gap_eV": 4.38, "stable_charges": [1, 0], "further_charges_may_be_stable": true, "transition_levels": [{"charges": "+1/0", "above_valence_band_eV": 3.97, "below_conduction_band_eV": 0.4}]}, "ground_state": {"method": "r²SCAN", "program": "our DFT code", "energy_above_hull_meV_per_atom": 0, "magnetic_order": "none"}, "notes_on_the_results": {"notes": ["Charges from +1 to −3 were calculated, in a supercell of 72 atoms whose images lie 10.7 Å apart. There, at one mean-value k-point, away from Γ, VASP relaxed 18 defect structures with PBEsol, and then, with r²SCAN, the best at each charge that the defect held. A relaxation stops, often at its first step in the second functional, once it is predicted to gain under 4 meV more in the first or 8 meV in the second, and that gain is counted. One that runs out of steps may have up to 50 meV left. The size correction (after Kumagai and Oba) uses a static permittivity of 7.7.", "VASP then ran HSE06 on two of the defect's structures and on the perfect cell, with the atoms held. Those are the states that were stable in r²SCAN or might become so, and the hybrid hasn't tested any other charge. The valence-band top is the perfect cell's highest level, moved by r²SCAN's step from its k-point to the true top, and the gap of 4.4 eV is HSE06's by our DFT code.", "As the Fermi level rises through the gap, the defect's charge goes from +1 to 0. (+1/0) lies 3.97 eV above the valence-band top and 0.40 eV below the conduction-band bottom. No negative state was found to be stable in the gap (but no starting structure put a second electron into the first one's distortion).", "Counting from the valence-band top, the study from r²SCAN's energies, in the same gap, has (+1/0) at 3.71 eV. That study's energy at a charge of 0 isn't plain r²SCAN's, whose self-interaction tends to spread a carrier. The trapped electron's energy is taken from its orbital, as calculated in the same structure without that carrier. Not all of that study's levels are settled.", "At a charge of +1, it has 12 H at 2.47 to 2.50 Å and 4 Co at 3.06 Å, where Sr had 12 H at 2.69 Å and 4 Co at 3.26 Å. At a charge of 0, with one unpaired electron and 58% of the atoms' spin on one Co, it has 12 H at 2.32 to 2.60 Å and 4 Co at 2.99 to 3.15 Å, where Sr had 12 H at 2.69 Å and 4 Co at 3.26 Å.", "With self-interaction taken out, the study in r²SCAN traps an electron 0.66 eV from the conduction-band bottom, at a charge of 0. Methods can differ by half an eV or more on such a carrier, even on one structure.", "The 4f electrons of Ho are held in the core, so any band edge, level or trapping that they would bring is left out. At a charge of −1 the extra electrons spread widely from each of the search's usual starting structures that settled in PBEsol, whose conduction band lies too low. So four distorted starting structures were relaxed again at a k-point where that band lies 0.22 eV higher. None gave a settled structure with those electrons localised in the gap. A DX centre isn't ruled out."]}, "run_times": {"this_property": ["Our DFT code, r²SCAN single point (9 atoms, 5×5×5 k-mesh): 6 s on 4 vCPUs (Intel Xeon).", "Our DFT code, HSE06 single point with band energies (9 atoms, 5×5×5 k-mesh, bands at 2 k-points): 15 s on 16 vCPUs (Intel Xeon).", "Our DFT code, r²SCAN single point with band energies (9 atoms, 6×6×6 k-mesh, bands at 4 k-points): 9 s on 4 vCPUs (Intel Xeon).", "Our DFT code, r²SCAN DFPT Γ-point phonons, permittivity and Born charges with their ground state (9 atoms, 5×5×5 k-mesh, further k-points of its own for the field's response): 47 s on 4 vCPUs (Intel Xeon).", "pydefect, finite-size charge corrections, 22 runs: 1 to 3 s each on 4 vCPUs (AMD EPYC), summing to 46 s.", "Its runs, timed or not, include those on the perfect crystal, and the semilocal search for the defect's structures."]}}